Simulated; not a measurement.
{"formula": "MnV2O4", "space_group": "P2_1/c", "property": "effective masses", "method": {"name": "r²SCAN+U without spin–orbit coupling or phonons, as the bare bands' conductivity masses, averaged over each edge's carriers at 300 K", "program": "The DFT code and BoltzTraP2 26.3.1"}, "notes": ["A carrier's mass is the harmonic mean over directions.", "The distance to the next band is the least at one k-point, among the states within 0.1 eV of the edge.", "The moments are held in their order, which a real crystal may have lost at 300 K. Another order, even of nearly the same energy, can halve or double a heavy mass.", "Values are capped at 50 mₑ. A heavier mass is only rough, and the interpolation's noise can make it far too light.", "These masses can depend strongly on the U, and with the same U two codes differed by a quarter in one of our tests. Real carriers in such a crystal may hop as small polarons, which are left out.", "The remaining notes are on the crystal's structure and ground state.", "In our tests on oxides, the gap in r²SCAN with a U missed measured ones by 0.5 eV on average, and was about as often too wide as too narrow.", "r²SCAN+U can choose the wrong magnetic order, or give one to a crystal that really has none.", "With a U, an order of the d orbitals can distort a crystal far more than it really does."], "caution": "Some of these results are doubtful; see the notes after them.", "structure": {"cell": {"a": 2.944, "b": 9.126, "c": 10.82, "beta": 104.11}, "sites": [["Mn", "4e", 0.1141, 0.2469, 0.3505], ["V", "4e", 0.1471, 0.5625, 0.3831], ["V", "4e", 0.3547, 0.0887, 0.6035], ["O", "4e", 0.0233, 0.5348, 0.7807], ["O", "4e", 0.2941, 0.6185, 0.0342], ["O", "4e", 0.3049, 0.5899, 0.5706], ["O", "4e", 0.4239, 0.2056, 0.1713]], "relaxed_in": "r²SCAN+U (U = 1.7 eV on Mn and 1 eV on V)", "starting_structure": "a calculated one from the Materials Project"}, "values": {"electron_mass_mₑ": 14, "electron_masses_by_direction_mₑ": {"at 15° from a": 9.0, "along b": 17, "at 15° from the normal to the ab plane": 24}, "electron_density_of_states_mass_mₑ": 13, "effective_density_of_conduction_states_at_300_K_per_cm3": 1.2e+21, "distance_to_the_next_conduction_band_of_its_spin_eV": 0.0, "hole_mass_mₑ": 5.2, "hole_masses_by_direction_mₑ": {"at 26° from the normal to the bc plane": 3.2, "at 12° from [10−1]": 3.9, "along b": "over 50"}, "hole_density_of_states_mass_mₑ": 8.8, "effective_density_of_valence_states_at_300_K_per_cm3": 6.6e+20, "distance_to_the_next_valence_band_of_its_spin_eV": 0.0}, "ground_state": {"method": "r²SCAN+U", "program": "dft", "energy_above_hull_meV_per_atom": 67, "magnetic_order": "antiferromagnetic"}, "notes_on_the_results": {"notes": ["Holes: 3.24 mₑ at 26° from the normal to the bc plane, 3.87 at 12° from [10−1] and 130 along b, with a harmonic mean of 5.22. Their density-of-states mass, with all bands and valleys, is 8.81 mₑ. Two bands of one spin meet at the edge, to within 5 meV.", "The gap of these bands, 1.17 eV, is well under HSE06's, 2.57, but HSE06 can overstate the gaps of such compounds, so either may be the nearer.", "The magnetic cell is twice as large as the crystal's primitive cell. That folds the bands, so the next band can be the same one, brought from another wavevector.", "The remaining notes are on the crystal's structure and ground state.", "The crystal's relaxation began in space group Pnma with 28 atoms in the primitive cell, and didn't keep that symmetry.", "The crystal lies 67 meV per atom above another structure of this formula, one from the Materials Project in space group I4_1/a."], "on_the_method": {"known_error": "We have no test on magnets or on bands as narrow as its electrons' and holes', whose masses depend strongly on the functional and the U, and whose real carriers often hop as small polarons."}}, "run_times": {"this_property": ["r²SCAN+U single point with band energies, 8 runs (56 atoms, 80 k-points, spin-polarised): from 52 s (bands at 2 k-points) to 10 min (bands at 160 k-points) on 16 vCPUs, summing to 33 min.", "BoltzTraP2, band interpolation and Boltzmann transport (56 atoms, 38 bands, 287 irreducible k-points): 9 s on 4 vCPUs (Intel Xeon).", "Together these used 8.7 vCPU-hours."]}}